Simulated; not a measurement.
{"formula": "Eu2O2(CO3)", "space_group": "Cmcm", "property": "electric field gradients and quadrupole couplings", "method": {"name": "r²SCAN", "program": "dft", "known_error": "In our tests on 74 crystals, none a known magnet or with a U, 83 quadrupole couplings lay typically 10% from the measured ones, but small ones can be far off, and in four salts with nearly degenerate d orbitals Fe's Mössbauer splittings were mostly 1.6 to 3 times too large."}, "notes": ["The gradients are for atoms at rest. Vzz is the tensor's principal value of largest size. A coupling is the size of eQVzz/h, for the isotope's tabulated quadrupole moment Q (Stone, IAEA, INDC(NDS)-0833, 2021). A site's number counts its element's sites in the structure's order.", "Spin–orbit coupling is left out, which can move the gradients at and beside Eu. In our tests it moved some heavy elements' by next to nothing, and Bi's in Bi₂Se₃ by over half.", "The gradients are those of the magnetic state, whose order, uneven filling of the orbitals or slight distortion can give a site a gradient or an asymmetry that the structure's symmetry forbids. Where it makes a site's atoms differ, the largest is given. An NQR line leaves out the hyperfine field of that order, which would split it.", "The remaining notes are on the crystal's structure and ground state.", "r²SCAN puts Eu's filled 4f levels too high, which narrows the gap of a compound of divalent Eu or closes it, and its volume can be 5% too small. It also binds trivalent Eu too weakly, by about 0.6 eV for each Eu atom beyond its usual error, in our test against measurement.", "Beside the open 4f shell of trivalent Ce, Eu or Yb, the gap in r²SCAN usually opens at the 4f levels, and was 4 to 8 times too narrow in our tests on five oxides.", "r²SCAN can choose the wrong magnetic order, or give one to a crystal that really has none."], "caution": "Some of these results are doubtful; see the notes after them.", "values": {"sites": {"Eu": {"Vzz_1e21_V_per_m2": null}, "C": {"Vzz_1e21_V_per_m2": 2.9, "asymmetry": 0.11}, "O1": {"Vzz_1e21_V_per_m2": 10.2, "asymmetry": 0.68, "Vzz_axis": "along b (towards a neighbouring C)", "isotope": "17O", "quadrupole_coupling_size_MHz": 6.32, "highest_NQR_line_MHz": 1.76}, "O2": {"Vzz_1e21_V_per_m2": -0.33, "asymmetry": 0.89, "Vzz_axis": "along c (towards a neighbouring Eu)", "isotope": "17O", "quadrupole_coupling_size_MHz": 0.204, "highest_NQR_line_MHz": 0.055}, "O3": {"Vzz_1e21_V_per_m2": 12.4, "asymmetry": 0.86, "Vzz_axis": "towards a neighbouring C", "isotope": "17O", "quadrupole_coupling_size_MHz": 7.65, "highest_NQR_line_MHz": 2.07}}}, "structure": {"cell": {"a": 3.885, "b": 6.925, "c": 15.329}, "sites": [["Eu", "8f", 0, 0.1673, 0.094], ["C", "4c", 0, 0.4224, 0.25], ["O", "4c", 0, 0.2382, 0.25], ["O", "8f", 0, 0.1648, 0.5563], ["O", "8f", 0, 0.4909, 0.6758]], "relaxed_in": "r²SCAN", "starting_structure": "a calculated one, made by putting other elements into a structure from the Materials Project or the Crystallography Open Database and relaxing it with the learned potential PET-OMat"}, "ground_state": {"method": "r²SCAN", "program": "dft", "energy_above_hull_meV_per_atom": 0, "magnetic_order": "ferromagnetic", "kind_of_order_is_decided_in_this_method": false}, "notes_on_the_results": {"notes": ["In 10²¹ V/m², Vzz comes out as +2.72 (asymmetry 0.42) at Eu. That isn't given as a value, since the f shell isn't half full, and this calculation can't be relied on for which of its orbitals are filled.", "By Löwdin's projections, O1's p orbital along the axis of Vzz holds 1.44 electrons, and the two across it 1.68 each on average; O2's p orbital along the axis of Vzz holds 1.64 electrons, and the two across it 1.64 each on average; O3's p orbital along the axis of Vzz holds 1.41 electrons, and the two across it 1.71 each on average. These counts move charge from anions to cations, so they compare only between sites with like neighbours, and to about 0.03 electron. In our tests such counts followed large changes of a gradient, but not always those of about 10%.", "Where the asymmetry is near 1, Vzz's sign and axis say little.", "The remaining notes are on the crystal's structure and ground state.", "Its Eu has a moment of about 6 μB, which marks it as trivalent, or nearly so. The real trivalent ion has no moment in its ground state, since its orbital moment, which is left out here, cancels its spin. r²SCAN also puts its one empty majority-spin 4f level at or just above the Fermi level, which closes any real gap or makes it far too narrow.", "The magnetic order is undecided, since the lowest states are too close to rank with confidence.", "The gap depends on the order: in r²SCAN and on the same k-points, another state, with opposed spins and no net moment, has a gap that is 0.11 eV wider."]}, "run_times": {"this_property": ["r²SCAN single point with electric field gradients (16 atoms, 192 k-points, spin-polarised): 48 s on 16 vCPUs (Intel Xeon).", "r²SCAN single point (16 atoms, 192 k-points, spin-polarised): 64 s on 16 vCPUs (Intel Xeon).", "Together these used 30 vCPU-minutes."]}}